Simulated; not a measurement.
{"formula": "Na4Cu2S3", "space_group": "I4_1/a", "property": "electric field gradients and quadrupole couplings", "method": {"name": "r²SCAN", "program": "dft", "known_error": "In our tests on 74 crystals, 83 quadrupole couplings of various elements lay typically 10% from the measured ones, and within 25% four times in five, though small ones can be far off."}, "notes": ["The gradients are for atoms at rest. Vzz is the tensor's principal value of largest size. A coupling is the size of eQVzz/h, for the isotope's tabulated quadrupole moment Q (Stone, IAEA, INDC(NDS)-0833, 2021). A site's number counts its element's sites in the structure's order.", "The remaining notes are on the crystal's structure and ground state.", "r²SCAN puts Cu's and Ag's filled d levels too high, so such a compound's gap is typically 0.6 to 1.1 eV too narrow, and can close."], "caution": "Some of these results are doubtful; see the notes after them.", "values": {"sites": {"Na1": {"Vzz_1e21_V_per_m2": -0.156, "asymmetry": 0.0, "isotope": "23Na", "quadrupole_coupling_size_MHz": 0.393, "highest_NQR_line_MHz": 0.197}, "Na2": {"Vzz_1e21_V_per_m2": 0.28, "asymmetry": 0.0, "isotope": "23Na", "quadrupole_coupling_size_MHz": 0.704, "highest_NQR_line_MHz": 0.352}, "Na3": {"Vzz_1e21_V_per_m2": -0.47, "asymmetry": 0.97, "isotope": "23Na", "quadrupole_coupling_size_MHz": 1.17, "highest_NQR_line_MHz": 0.671}, "Na4": {"Vzz_1e21_V_per_m2": -0.53, "asymmetry": 0.57, "isotope": "23Na", "quadrupole_coupling_size_MHz": 1.34, "highest_NQR_line_MHz": 0.705}, "Na5": {"Vzz_1e21_V_per_m2": 0.59, "asymmetry": 0.72, "isotope": "23Na", "quadrupole_coupling_size_MHz": 1.48, "highest_NQR_line_MHz": 0.802}, "Na6": {"Vzz_1e21_V_per_m2": -0.45, "asymmetry": 0.57, "isotope": "23Na", "quadrupole_coupling_size_MHz": 1.14, "highest_NQR_line_MHz": 0.599}, "Na7": {"Vzz_1e21_V_per_m2": -0.55, "asymmetry": 0.79, "isotope": "23Na", "quadrupole_coupling_size_MHz": 1.38, "highest_NQR_line_MHz": 0.756}, "Cu1": {"Vzz_1e21_V_per_m2": -9.81, "asymmetry": 0.14, "Vzz_axis": "towards a neighbouring S", "isotope": "63Cu", "quadrupole_coupling_size_MHz": 52.2, "highest_NQR_line_MHz": 26.2}, "Cu2": {"Vzz_1e21_V_per_m2": -10.0, "asymmetry": 0.11, "Vzz_axis": "towards a neighbouring S", "isotope": "63Cu", "quadrupole_coupling_size_MHz": 53.2, "highest_NQR_line_MHz": 26.6}, "S1": {"Vzz_1e21_V_per_m2": 4.29, "asymmetry": 0.12, "isotope": "33S", "quadrupole_coupling_size_MHz": 7.2, "highest_NQR_line_MHz": 3.61}, "S2": {"Vzz_1e21_V_per_m2": 4.55, "asymmetry": 0.08, "isotope": "33S", "quadrupole_coupling_size_MHz": 7.64, "highest_NQR_line_MHz": 3.82}, "S3": {"Vzz_1e21_V_per_m2": -5.3, "asymmetry": 0.26, "isotope": "33S", "quadrupole_coupling_size_MHz": 8.89, "highest_NQR_line_MHz": 4.5}}}, "structure": {"origin_choice": 2, "cell": {"a": 9.443, "c": 36.339}, "sites": [["Na", "4a", 0, 0.25, 0.125], ["Na", "4b", 0, 0.25, 0.625], ["Na", "8e", 0, 0.25, 0.0324], ["Na", "8e", 0, 0.25, 0.3665], ["Na", "8e", 0, 0.25, 0.4619], ["Na", "16f", 0.205, 0.0041, 0.7108], ["Na", "16f", 0.2433, 0.0003, 0.8683], ["Cu", "16f", 0.1064, 0.0975, 0.5462], ["Cu", "16f", 0.1197, 0.4085, 0.9562], ["S", "16f", 0.0133, 0.486, 0.0824], ["S", "16f", 0.0169, 0.0124, 0.4136], ["S", "16f", 0.055, 0.4915, 0.7444]], "relaxed_in": "r²SCAN", "starting_structure": "a calculated one from the Materials Project"}, "ground_state": {"method": "r²SCAN", "program": "dft", "energy_above_hull_meV_per_atom": 2, "magnetic_order": "none"}, "notes_on_the_results": {"notes": ["By Löwdin's projections, Cu1's d orbitals hold 9.79 electrons, and dxy + dx²−y² − (dxz + dyz)/2 − dz² is +0.17, with z along the axis of Vzz; Cu2's d orbitals hold 9.79 electrons, and dxy + dx²−y² − (dxz + dyz)/2 − dz² is +0.18, with z along the axis of Vzz. These counts move charge from anions to cations, so they compare only between sites with like neighbours, and to about 0.03 electron. A positive imbalance makes Vzz more positive, but uneven p orbitals, which aren't counted, often outweigh it.", "Where the asymmetry is near 1, Vzz's sign and axis say little."]}, "run_times": {"this_property": ["r²SCAN single point with electric field gradients (72 atoms, 25 k-points): 65 s on 16 vCPUs (Intel Xeon).", "r²SCAN single point (72 atoms, 25 k-points): 56 s on 16 vCPUs (Intel Xeon).", "Together these used 32 vCPU-minutes."]}}